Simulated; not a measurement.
{"formula": "Na2AgUCl8", "space_group": "P2/m", "property": "orbital make-up of the electronic states", "method": {"name": "r²SCAN+U (U = 1 eV on uranium), with Löwdin's projections of the states", "program": "dft", "known_error": "We haven't tested it with a U on an f shell, and without a U another choice of orbitals often changes a share by 10 to 60% of itself, and typically moves a centre by 0.1 eV, or by 0.3 for an early metal's d and 0.7 for a metal's p."}, "notes": ["The DFT code projects the states on free atoms' orbitals, made orthogonal by Löwdin's method, and our own script averages over energy, so counts and shares are approximate.", "A shell's centre is the mean energy of the middle 80% of its filled states, over all its element's atoms, and its marks are the means around their 10% and 90% points. Its count includes its share of the bonds, so a formally empty shell has one too.", "Energies are from the valence-band top, and states are counted down to −12 eV, or −17 for U 6d and Cl 3p. A shell may have gaps between its marks, so its centre is a mean and needn't be a level. Weight in a distant band can pull a mark far out, and the centre too.", "The U lowers the filled states of the shell that it acts on and raises the empty ones, so these figures depend on its size.", "In reality the 5f states of U are much changed by spin–orbit coupling and by correlation, which are left out, so their figures are only a rough guide.", "The shares of the highest filled and the lowest empty state are means over any states that are degenerate with them. Those within 0.3 eV can differ, since a flatter band nearby can outweigh that state.", "The rest of the states lies in shells that aren't named, such as most elements' outer s, or in no orbital, as between the atoms. Most metals' empty p shells aren't projected on, so their neighbours' counts and shares take in part of that weight.", "The d shell of U is wide enough to take in part of the neighbours' states, so its weight in the filled states can be too high.", "The remaining notes are on the crystal's structure and ground state.", "The ground state's moments on uranium are the spins alone, without the orbital moments that spin–orbit coupling brings. The real moments on uranium, and their order, may be quite different, or they may vanish.", "In our tests on UO₂, CeO₂ and CeF₃, the gap in r²SCAN+U was about 1 to 3 eV too narrow (against the measured gaps in Chen and Kaltsoyannis, J. Phys. Chem. C 126, 11426, 2022; Lukens et al., Chemical Science, 2023; and Itoh et al., Journal of Luminescence, 2009).", "With spin–orbit coupling a gap in r²SCAN+U is usually too narrow, so it needn't be nearer the real one than the gap without.", "r²SCAN+U can choose the wrong magnetic order, or give one to a crystal that really has none."], "caution": "The crystal's structure or ground state is in some doubt; see the notes after the results.", "values": {"filled_shells": {"Ag 4d": {"electrons_per_atom": 9.8, "centre_eV": -1.77, "lower_mark_eV": -3.3, "upper_mark_eV": -0.4}, "U 6d": {"electrons_per_atom": 2.4, "centre_eV": null, "lower_mark_eV": null, "upper_mark_eV": -3.4}, "U 5f": {"electrons_per_atom": 2.6, "centre_eV": -2.46, "lower_mark_eV": -3.4, "upper_mark_eV": -1.6}, "Cl 3p": {"electrons_per_atom": 5.4, "centre_eV": -2.88, "lower_mark_eV": -4.3, "upper_mark_eV": -1.2}}, "shares_within_0.3_eV_of_the_valence_band_top_percent": {"Ag 4d": 48, "Cl 3p": 34, "U 5f": 5, "U 6d": 1, "the rest": 13}, "shares_within_0.3_eV_of_the_conduction_band_bottom_percent": {"U 5f": 74, "Cl 3p": 22, "Ag 4d": 1, "the rest": 3}, "shares_of_the_highest_filled_state_percent": {"Ag 4d": 43, "Cl 3p": 35, "U 5f": 10, "the rest": 12}, "shares_of_the_lowest_empty_state_percent": {"U 5f": 72, "Cl 3p": 23, "Ag 4d": 1, "the rest": 4}}, "structure": {"cell": {"a": 6.14, "b": 8.716, "c": 6.413, "beta": 94.83}, "sites": [["Na", "2i", 0, 0.2227, 0], ["Ag", "1g", 0.5, 0, 0.5], ["U", "1h", 0.5, 0.5, 0.5], ["Cl", "2m", 0.2329, 0, 0.2015], ["Cl", "2n", 0.2321, 0.5, 0.1721], ["Cl", "4o", 0.2787, 0.2925, 0.66]], "relaxed_in": "r²SCAN+U (U = 1 eV on uranium)", "starting_structure": "a calculated one from the Alexandria database"}, "ground_state": {"method": "r²SCAN+U", "program": "dft", "energy_above_hull_meV_per_atom": 47, "magnetic_order": "antiferromagnetic", "kind_of_order_is_decided_in_this_method": false}, "notes_on_the_results": {"notes": ["Part of U 6d lies far down, among the s bands, which pull its lower mark down to −15.6 eV, and can pull its centre too, which comes out at −6.34 eV, so neither is given as a value.", "The remaining notes are on the crystal's structure and ground state.", "The magnetic order is undecided, since the lowest states are too close to rank with confidence.", "The gap depends on the order: in r²SCAN+U and on the same k-points, another state, with a net moment of 1.0 μB per formula unit, has a gap that is 0.09 eV narrower.", "The electrons with a U may settle in several states, and this is the lowest that a search found in this cell."]}, "run_times": {"this_property": ["r²SCAN+U single point with density of states (24 atoms, 45 k-points, 324-point k-mesh for the density of states, spin-polarised): 60 s on 16 vCPUs (AMD EPYC)."]}}